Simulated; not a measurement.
{"formula": "Zr2MnNi3", "space_group": "P6_3/mmc", "property": "altermagnetism and spin splitting", "method": {"name": "r²SCAN", "program": "dft", "known_error": "Its classing of a given order agreed with a second analysis for all 137 antiferromagnets in our tests, so it is as sure as the calculated order and structure."}, "notes": ["The remaining notes are on the crystal's structure and ground state.", "r²SCAN can give a metal moments that are too large, or that the real one lacks, and can choose the wrong order."], "values": {"is_altermagnet": false, "largest_spin_moment_within_a_sphere_μB": 3.23, "best_other_order_less_best_altermagnet_meV_per_magnetic_atom": -77}, "structure": {"cell": {"a": 5.001, "c": 7.987}, "sites": [["Zr", "4f", "1/3", "2/3", 0.0615], ["Mn", "2a", 0, 0, 0], ["Ni", "6h", 0.8309, 0.6618, 0.25]], "relaxed_in": "r²SCAN", "starting_structure": "a calculated one from the Alexandria database"}, "ground_state": {"method": "r²SCAN", "program": "dft", "energy_above_hull_meV_per_atom": 47, "magnetic_order": "antiferromagnetic"}, "notes_on_the_results": {"notes": ["In the calculated order, spins are parallel out to 3.99 Å, and opposed in 2/3 of the Mn–Mn pairs at 5.00 Å and in 2/3 at 6.40 Å. The real crystal's pattern can be another.", "It isn't an altermagnet, since a translation takes one spin's atoms to the other's, which makes the two spins' bands the same at every k-point. Of the orders that were searched, the best altermagnet lies 77 meV per Mn higher. That compares the best order of each sort on the structure and k-points of the search's rougher runs, and so leaves out what each gains by relaxing."]}}